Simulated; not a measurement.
{"material": "amorphous SiO₂/largely crystalline HfO₂ with an oxide layer of 75% Be and 25% Tb", "family": "dipole layers between amorphous silica and largely crystalline hafnia", "design": {"dopant": "Be", "codopant": "Tb", "share": 25}, "added_cations_1e14_per_cm2": {"Be": 5.44, "Tb": 1.81}, "method": "Learned potentials made this structure. NEP89 quenched the two films, and PET-MAD relaxed them, and then, with every mass set to 25 u, melted the middle of the stack at 5000 K, held it at 3200 K for 4.5 ps, cooled it to 1400 K in 9 ps and then to 100 K, and relaxed it. r²SCAN in our DFT code at 500 eV (PAW, Γ point, dipole correction) then relaxed it for up to 12 steps, towards 0.12 eV/Å. Atoms tagged 0 stayed where the potentials put them, and those tagged 2 moved as one body. The undoped stacks' and crystalline oxides' values were calculated beforehand in our DFT code, with the same PAW files. A threshold shift is the vacuum step of a blank, which is the same stack with a layer of HfO₂, less this stack's. The learned potential is poor for open 4f shells, so it melted Y in place of Tb, and only the DFT relaxation tells the two apart. There Tb is trivalent, with its 4f electrons held in the core, so their levels are left out of the gap.", "check_against_measurements": "This method missed its check: for six elements, differences between mean shifts were 0.32 V off, where 0.25 was allowed and predicting no change gives 0.44. That supports a large change's direction, and not its size. The other quantities are unchecked. No measured shift was compared for Be. No measured shift was compared for Tb.", "limits": "There is no silicon channel, gate metal or fixed charge, and the layer was put at the interface by hand. The potentials have no explicit long-range electrostatics. PET-MAD's energies favour large dipoles more than r²SCAN's do, so it probably exaggerates differences between layers. The slab's free faces can set its gap. The melt's height is fixed by an assumed volume for each oxide, which the added thickness mostly repeats.", "note": "This is one small glass. Its step scatters from glass to glass by 0.6 to 1.2 V, depending on the layer, so only the mean of many is a prediction. A state's shares are as our DFT code divides it among the atoms, and another division would give other shares.", "caution": "Some of these results are doubtful; see the notes after them.", "zero_of_the_shifts": "The blank only adds HfO₂ to HfO₂, which should shift nothing, yet its vacuum step lies 0.26 ± 0.05 V from that of the stack with no layer, for an unknown cause. So the zero of these shifts is unsure by about that much, and those from the blank were mostly more negative than the measured ones. This layer's mean shift is negative from the blank and positive from the stack with no layer, so the calculation doesn't show which way it moves a threshold.", "threshold_shift_of_all_cells_V": {"mean": -0.131, "standard_error": 0.073, "cells": 128, "mean_from_the_stack_with_no_layer": 0.133}, "r2SCAN": {"vacuum_step_hafnia_less_silica_eV": -1.475, "slab_gap_eV": 1.135, "highest_filled_state_shares": {"O": 0.34, "Si": 0.0, "Hf": 0.65, "Be": 0.0, "Tb": 0.0}, "lowest_empty_state_shares": {"O": 0.4, "Si": 0.0, "Hf": 0.6, "Be": 0.0, "Tb": 0.0}, "threshold_shift_V": 0.047, "largest_force_left_eV_per_angstrom": 0.659, "dopants": {"Be": {"effective_coordination_number": 3.14, "oxygen_bond_angstrom": 1.579, "share_of_its_oxygens_on_Si": 0.75, "share_of_its_oxygens_on_Hf": 0.25}, "Tb": {"effective_coordination_number": 6.24, "oxygen_bond_angstrom": 2.316, "share_of_its_oxygens_on_Si": 0.23, "share_of_its_oxygens_on_Hf": 0.77}}, "Si_O_Si_bridges": 38, "oxygens_on_one_Si": 20, "O_O_bonds": 1}, "structure_from_the_learned_potentials": {"cell_angstrom": [10.5, 10.5, 28.0], "elements": "O Si Si Si O O O Si O O O Si Si O Si O Si Si Si O Si O O Si O O O Si Si O O O O O Si O O Si O O Si O O O O Si O O Si O O O O Si O Si O O O Si Si O O Si O O O O O O O O O O O O O O O Hf O O O Hf O O O Hf O O Hf O Hf O O O O Hf O O O Hf O O Hf O O Hf Hf Hf O O O Hf O Hf O O O O O Hf Hf Hf Hf O O O Hf Hf O O Hf O O O Hf Hf Hf O Hf O O O Be O Be O O Be Be O O Tb Be O O O Be O Tb", "tags": "00111100000110111001000110100110001110100111110011010100111110001101111012212111111212121221211121122221122121122121221212122111122212221121222111111111111111111", "positions_angstrom": [[3.377, 3.662, 5.923], [4.443, 4.417, 6.907], [6.919, 6.692, 9.468], [3.011, 1.667, 13.462], [6.106, 4.704, 13.032], [3.516, 5.051, 12.797], [4.053, 10.207, 8.372], [3.452, 9.07, 7.369], [10.32, 10.194, 5.736], [0.429, 7.787, 7.02], [9.6, 4.135, 7.234], [3.356, 9.399, 12.264], [4.633, 0.326, 9.739], [0.727, 4.237, 5.279], [6.933, 2.578, 15.805], [7.754, 6.786, 13.062], [0.887, 7.8, 11.38], [1.226, 7.245, 8.368], [0.24, 4.218, 8.353], [1.616, 6.062, 15.174], [5.361, 7.169, 6.851], [0.87, 9.965, 8.191], [9.397, 2.346, 5.246], [7.724, 0.623, 10.247], [0.507, 1.064, 10.31], [4.699, 8.564, 6.465], [8.069, 2.217, 10.118], [9.644, 3.925, 5.648], [10.428, 0.563, 8.867], [1.524, 6.41, 11.834], [9.003, 10.278, 9.446], [4.219, 6.012, 6.784], [7.773, 5.666, 7.879], [6.551, 6.678, 5.859], [0.32, 1.39, 11.944], [3.894, 1.762, 9.905], [10.088, 3.865, 9.763], [0.819, 9.331, 6.691], [6.821, 1.539, 17.169], [2.749, 7.837, 8.206], [1.814, 3.294, 6.126], [7.105, 5.078, 9.038], [1.744, 1.892, 12.496], [3.342, 0.074, 13.383], [9.788, 2.633, 12.035], [0.237, 7.017, 15.338], [6.019, 4.172, 6.514], [0.948, 5.666, 8.464], [4.778, 3.983, 12.432], [6.256, 0.405, 9.597], [9.992, 1.498, 7.613], [10.203, 0.228, 12.951], [1.41, 1.772, 5.715], [3.818, 3.392, 9.882], [2.364, 9.515, 6.24], [7.235, 5.285, 6.369], [4.27, 9.858, 11.016], [2.504, 4.061, 10.533], [0.527, 7.88, 9.736], [8.986, 3.363, 10.83], [7.112, 5.617, 12.099], [4.112, 3.984, 8.432], [5.928, 7.349, 8.379], [10.37, 1.303, 6.032], [6.282, 6.439, 10.973], [2.731, 2.063, 14.999], [1.483, 3.366, 7.724], [7.743, 0.105, 11.749], [1.863, 9.046, 11.713], [8.241, 4.628, 11.512], [5.048, 3.88, 10.857], [8.346, 4.826, 5.253], [8.208, 7.589, 9.657], [3.518, 5.373, 20.937], [0.017, 0.122, 20.934], [5.376, 4.071, 18.539], [7.016, 7.9, 20.746], [7.005, 6.638, 17.071], [7.401, 3.963, 16.635], [3.414, 8.27, 18.624], [5.282, 6.783, 18.959], [0.048, 4.561, 17.159], [3.454, 6.838, 17.169], [0.018, 3.899, 22.322], [3.637, 9.587, 17.017], [8.766, 2.606, 22.694], [8.714, 4.096, 18.889], [1.767, 1.236, 21.216], [3.826, 1.686, 17.124], [5.266, 7.858, 22.702], [3.518, 3.898, 22.319], [0.427, 7.259, 16.977], [5.269, 1.235, 21.216], [8.151, 1.716, 15.209], [1.826, 1.624, 18.975], [8.741, 1.533, 18.971], [3.516, 2.647, 20.733], [8.897, 0.592, 16.903], [5.282, 1.529, 19.152], [1.771, 5.046, 22.753], [3.517, 0.12, 20.93], [8.767, 6.491, 21.234], [1.766, 2.605, 22.687], [1.869, 4.13, 18.863], [3.415, 6.521, 14.175], [8.768, 10.302, 22.75], [0.018, 5.375, 20.941], [5.245, 0.15, 17.537], [0.016, 9.155, 22.329], [0.075, 2.99, 18.676], [5.111, 6.4, 15.179], [5.267, 2.604, 22.688], [0.01, 2.651, 20.735], [8.753, 5.425, 17.346], [5.268, 5.044, 22.752], [0.004, 8.262, 18.712], [0.008, 7.902, 20.747], [8.765, 7.859, 22.708], [9.181, 6.446, 15.443], [7.016, 2.648, 20.734], [8.838, 9.34, 18.26], [8.767, 1.238, 21.219], [7.069, 2.878, 18.745], [5.27, 6.487, 21.23], [7.019, 3.898, 22.322], [1.609, 9.386, 18.539], [8.529, 9.11, 13.868], [4.277, 2.542, 12.934], [3.55, 2.932, 18.686], [3.517, 9.154, 22.325], [7.019, 5.374, 20.938], [1.768, 10.301, 22.747], [1.835, 5.542, 17.417], [5.266, 10.3, 22.748], [1.765, 7.859, 22.7], [8.769, 5.046, 22.754], [7.021, 8.148, 18.56], [5.111, 5.642, 17.234], [7.018, 9.153, 22.328], [1.747, 6.816, 19.091], [1.768, 6.488, 21.23], [7.018, 0.12, 20.934], [3.515, 7.898, 20.745], [8.799, 6.806, 18.943], [9.346, 8.39, 10.08], [5.308, 9.29, 18.981], [3.929, 2.712, 15.855], [3.835, 8.082, 13.117], [9.806, 8.152, 11.688], [10.152, 9.551, 14.363], [8.673, 10.362, 12.87], [6.687, 9.297, 16.732], [5.441, 2.811, 15.326], [7.142, 7.658, 15.075], [2.339, 5.133, 11.562], [3.483, 4.266, 16.79], [10.474, 1.791, 17.1], [10.267, 10.114, 15.846], [8.768, 7.943, 12.806], [0.438, 8.173, 14.272], [1.831, 0.507, 16.882]]}, "structure_after_r2SCAN": {"cell_angstrom": [10.5, 10.5, 28.0], "elements": "O Si Si Si O O O Si O O O Si Si O Si O Si Si Si O Si O O Si O O O Si Si O O O O O Si O O Si O O Si O O O O Si O O Si O O O O Si O Si O O O Si Si O O Si O O O O O O O O O O O O O O O Hf O O O Hf O O O Hf O O Hf O Hf O O O O Hf O O O Hf O O Hf O O Hf Hf Hf O O O Hf O Hf O O O O O Hf Hf Hf Hf O O O Hf Hf O O Hf O O O Hf Hf Hf O Hf O O O Be O Be O O Be Be O O Tb Be O O O Be O Tb", "tags": "00111100000110111001000110100110001110100111110011010100111110001101111012212111111212121221211121122221122121122121221212122111122212221121222111111111111111111", "positions_angstrom": [[3.377, 3.662, 5.923], [4.443, 4.417, 6.907], [6.938, 6.696, 9.452], [3.203, 1.661, 13.352], [6.264, 4.705, 12.968], [3.69, 5.06, 12.783], [4.053, 10.207, 8.372], [3.452, 9.07, 7.369], [10.32, 10.194, 5.736], [0.429, 7.787, 7.02], [9.6, 4.135, 7.234], [3.491, 9.327, 12.258], [4.687, 0.311, 9.737], [0.727, 4.237, 5.279], [7.293, 2.738, 15.555], [7.866, 6.879, 13.015], [1.023, 7.777, 11.415], [1.226, 7.245, 8.368], [0.24, 4.218, 8.353], [1.772, 6.177, 15.017], [5.361, 7.169, 6.851], [0.87, 9.965, 8.191], [9.397, 2.346, 5.246], [7.751, 0.702, 10.25], [0.602, 1.112, 10.247], [4.699, 8.564, 6.465], [8.038, 2.319, 10.211], [9.644, 3.925, 5.648], [10.428, 0.563, 8.867], [1.614, 6.362, 11.764], [8.986, 10.436, 9.412], [4.219, 6.012, 6.784], [7.773, 5.666, 7.879], [6.551, 6.678, 5.859], [0.463, 1.453, 11.869], [3.966, 1.754, 9.915], [10.116, 3.855, 9.75], [0.819, 9.331, 6.691], [7.211, 1.736, 16.954], [2.749, 7.837, 8.206], [1.814, 3.294, 6.126], [7.091, 5.071, 9.021], [1.901, 1.894, 12.424], [3.486, 0.059, 13.315], [9.923, 2.689, 12.015], [0.486, 7.206, 15.185], [6.019, 4.172, 6.514], [0.948, 5.666, 8.464], [4.928, 3.999, 12.37], [6.299, 0.444, 9.571], [9.992, 1.498, 7.613], [10.344, 0.266, 12.814], [1.41, 1.772, 5.715], [3.891, 3.383, 9.896], [2.364, 9.515, 6.24], [7.235, 5.285, 6.369], [4.394, 9.801, 10.991], [2.598, 4.043, 10.579], [0.573, 7.858, 9.749], [9.044, 3.41, 10.863], [7.23, 5.696, 12.094], [4.112, 3.984, 8.432], [5.928, 7.349, 8.379], [10.37, 1.303, 6.032], [6.35, 6.471, 10.966], [3.009, 2.134, 14.872], [1.483, 3.366, 7.724], [7.786, 0.17, 11.75], [2.0, 9.032, 11.641], [8.389, 4.745, 11.489], [5.162, 3.929, 10.781], [8.346, 4.826, 5.253], [8.266, 7.556, 9.589], [3.846, 5.733, 20.73], [0.345, 0.482, 20.727], [5.809, 4.328, 18.236], [7.344, 8.26, 20.54], [7.299, 6.866, 17.039], [7.869, 4.078, 16.374], [3.728, 8.574, 18.362], [5.492, 7.165, 18.786], [0.347, 4.87, 17.042], [3.7, 7.282, 16.716], [0.346, 4.259, 22.116], [3.94, 9.984, 16.837], [9.094, 2.965, 22.487], [8.984, 4.388, 18.76], [2.095, 1.596, 21.01], [4.127, 2.166, 17.028], [5.594, 8.218, 22.496], [3.846, 4.258, 22.113], [0.744, 7.575, 16.773], [5.597, 1.595, 21.01], [8.446, 1.796, 14.917], [2.027, 1.91, 18.826], [9.085, 1.81, 18.809], [3.844, 3.006, 20.527], [9.247, 0.811, 16.647], [5.708, 1.83, 18.976], [2.099, 5.405, 22.547], [3.845, 0.48, 20.724], [9.095, 6.851, 21.027], [2.094, 2.965, 22.481], [2.085, 4.378, 18.669], [3.715, 6.453, 14.322], [9.096, 10.662, 22.544], [0.346, 5.735, 20.734], [5.53, 0.518, 17.375], [0.344, 9.515, 22.123], [0.374, 3.261, 18.453], [5.557, 6.566, 15.041], [5.595, 2.964, 22.482], [0.338, 3.01, 20.529], [9.048, 5.665, 17.201], [5.596, 5.404, 22.546], [0.323, 8.546, 18.475], [0.336, 8.262, 20.541], [9.092, 8.219, 22.502], [9.428, 6.678, 15.311], [7.344, 3.008, 20.528], [9.158, 9.623, 18.035], [9.095, 1.598, 21.013], [7.425, 3.099, 18.504], [5.597, 6.847, 21.024], [7.347, 4.257, 22.115], [1.93, 9.681, 18.363], [8.721, 9.22, 13.796], [4.463, 2.513, 12.777], [3.909, 3.512, 18.544], [3.845, 9.513, 22.119], [7.347, 5.733, 20.732], [2.096, 10.66, 22.541], [2.252, 5.8, 17.238], [5.594, 10.66, 22.542], [2.092, 8.219, 22.494], [9.097, 5.406, 22.548], [7.285, 8.444, 18.381], [5.275, 5.876, 17.077], [7.345, 9.513, 22.122], [2.125, 7.138, 18.894], [2.095, 6.848, 21.024], [7.346, 0.48, 20.727], [3.843, 8.258, 20.539], [9.158, 7.114, 18.798], [9.494, 8.079, 10.152], [5.571, 9.641, 18.812], [4.232, 3.027, 15.618], [3.92, 8.011, 13.111], [9.918, 8.076, 11.682], [10.418, 9.698, 14.186], [8.79, 10.457, 12.819], [6.931, 9.53, 16.618], [5.782, 2.876, 15.104], [7.343, 7.871, 15.039], [2.497, 5.126, 11.621], [3.833, 4.681, 15.939], [10.728, 2.091, 16.837], [10.605, 10.33, 15.622], [8.922, 7.993, 12.833], [0.653, 8.312, 14.051], [2.164, 0.882, 16.757]]}, "notes_on_the_results": {"known_limit": "Where our DFT code holds a lanthanide's 4f shell in the core, it uses pslibrary's PAW files with an added f projector. That projector was set by agreement with VASP, so a repeat in VASP isn't wholly independent. "}, "run_times": ["melt and quench of 2 cells with the learned potential PET-MAD, 64 runs (161 atoms): 2,638 to 6,477 s each on 4 vCPUs (AMD EPYC, Intel Xeon).", "r²SCAN relaxation in our DFT code, 128 runs (161 atoms): 132 to 972 s each on 16 vCPUs (AMD EPYC, Intel Xeon).", "HSE06 single point in our DFT code, 4 runs (161 atoms): 801 to 875 s each on 16 vCPUs (AMD EPYC, Intel Xeon)."]}